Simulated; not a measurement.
{"series": "the vacancy at site 161 in a stack of Al₀.₂₅Ga₀.₇₅N on GaN(0001), and in stacks of the same bonding, by the barrier's share of Al", "what_changes": "the barrier's share of Al", "about": "These values are gathered from the members' own records, and the series may have further members that aren't given here. A pair of members is compared in the methods that have both. The methods disagree on it if two put it in opposite orders, each by more than any stated margin, and it's otherwise too close to tell if one is within that margin. Signs are counted likewise. A percentage is null where the mean size is within the margin. Agreement between methods doesn't show that they're right.", "quantities": [{"quantity": "the level +3/+2, in eV over the valence edge that each member names", "methods_and_checks": ["Plane-wave PAW DFT, with waves that fade out about a cutoff of 510 eV and end at 561, the one k-point (¼, ¼, ¼) and 0.01 eV of Gaussian smearing. The meta-GGA r²SCAN and the screened hybrid HSE06 each relaxed all the atoms, at a fixed lattice. Each cell is a periodic stack of 200 to 350 atoms or so, and a charge's images are corrected for in a model of layered dielectrics. Each charge has the lowest form that a search found near that site with the charge kept at the defect. Where a level lies outside the stack's gap, one of its charges is only metastable, and may lie several eV over a form that gives its carrier to the bands. A layer's band edges are calculated apart, in the same functional on a k-mesh, and lined up by the potential at its inner atoms. They are the bulk material's, and lack a thin layer's confinement, though a monolayer's are those of the lone sheet. A crystal's have r²SCAN's shift from spin–orbit coupling, which nothing else has, and a glass's lie in the tails of its bands. Against 10 measured levels of dangling bonds at Si and SiC under SiO₂, HSE06 was 0.58 eV off on average (28% of the gap). That failed our check, as it did no better between like cases than predicting no change. On Si its +1/0 levels were on average 0.31 eV too low (28%), and its 0/−1 levels 0.13 eV too high (12%). On SiC those of a C adatom over a second-layer C, which may not be the measured centre, were 2.01 eV too high (62%). Against 46 measured levels of main-group defects in bulk crystals, placed in the middle of such stacks' channels, HSE06 gave a value for 43, and was 0.13 eV off on average (7% of the gap). That missed our marks, but beat predicting no change between like cases. Against 24 measured levels of transition metals placed likewise, HSE06 was 0.18 eV off on average (13% of the gap). That passed our check. Against 7 measured valence offsets of heterojunctions, HSE06 was 0.12 eV off on average (23% of their size). That missed our marks, but beat predicting no change between like cases. HSE06's isotropic hyperfine couplings were a median of 22% from 9 measured ones. That missed our marks, but beat predicting no change between like cases."], "members": [{"member": "25%: a vacancy of N, 1.0 Å into the Al₀.₂₅Ga₀.₇₅N from interface 1, the Ga face, (0001), of GaN under Al₀.₂₅Ga₀.₇₅N (at N161, which was bonded to four Ga), from the valence edge of GaN", "note": "In HSE06 these two charges are never the lowest together.", "HSE06": 0.52, "HISS": 0.94, "TASK": 0.08, "r²SCAN": -0.06}, {"member": "50%: a vacancy of N, 1.0 Å into the Al₀.₅Ga₀.₅N from interface 1, the Ga face, (0001), of GaN under Al₀.₅Ga₀.₅N (at N161, which was bonded to three Ga and one Al), from the valence edge of GaN", "note": "In HSE06 these two charges are never the lowest together.", "HSE06": 0.5, "HISS": 0.93, "TASK": 0.04, "r²SCAN": -0.09}], "agreement": {"margin": 0.05, "HISS against HSE06": {"on_each_member's_sign": {"agree": 2, "disagree": 0}, "on_each_pair's_order": {"agree": 0, "disagree": 0, "too_close_to_tell": 1}, "mean_difference": 0.425, "mean_absolute_difference_as_percent_of_the_mean_size": 83.3, "mean_absolute_difference_in_changes_between_members_as_percent_of_their_mean_size": null}, "TASK against HSE06": {"on_each_member's_sign": {"agree": 1, "disagree": 0, "too_close_to_tell": 1}, "on_each_pair's_order": {"agree": 0, "disagree": 0, "too_close_to_tell": 1}, "mean_difference": -0.45, "mean_absolute_difference_as_percent_of_the_mean_size": 88.2, "mean_absolute_difference_in_changes_between_members_as_percent_of_their_mean_size": null}, "r²SCAN against HSE06": {"on_each_member's_sign": {"agree": 0, "disagree": 2}, "on_each_pair's_order": {"agree": 0, "disagree": 0, "too_close_to_tell": 1}, "mean_difference": -0.585, "mean_absolute_difference_as_percent_of_the_mean_size": 114.7, "mean_absolute_difference_in_changes_between_members_as_percent_of_their_mean_size": null}}}, {"quantity": "the level +3/+1, in eV over the valence edge that each member names", "methods_and_checks": ["Plane-wave PAW DFT, with waves that fade out about a cutoff of 510 eV and end at 561, the one k-point (¼, ¼, ¼) and 0.01 eV of Gaussian smearing. The meta-GGA r²SCAN and the screened hybrid HSE06 each relaxed all the atoms, at a fixed lattice. Each cell is a periodic stack of 200 to 350 atoms or so, and a charge's images are corrected for in a model of layered dielectrics. Each charge has the lowest form that a search found near that site with the charge kept at the defect. Where a level lies outside the stack's gap, one of its charges is only metastable, and may lie several eV over a form that gives its carrier to the bands. A layer's band edges are calculated apart, in the same functional on a k-mesh, and lined up by the potential at its inner atoms. They are the bulk material's, and lack a thin layer's confinement, though a monolayer's are those of the lone sheet. A crystal's have r²SCAN's shift from spin–orbit coupling, which nothing else has, and a glass's lie in the tails of its bands. Against 10 measured levels of dangling bonds at Si and SiC under SiO₂, HSE06 was 0.58 eV off on average (28% of the gap). That failed our check, as it did no better between like cases than predicting no change. On Si its +1/0 levels were on average 0.31 eV too low (28%), and its 0/−1 levels 0.13 eV too high (12%). On SiC those of a C adatom over a second-layer C, which may not be the measured centre, were 2.01 eV too high (62%). Against 46 measured levels of main-group defects in bulk crystals, placed in the middle of such stacks' channels, HSE06 gave a value for 43, and was 0.13 eV off on average (7% of the gap). That missed our marks, but beat predicting no change between like cases. Against 24 measured levels of transition metals placed likewise, HSE06 was 0.18 eV off on average (13% of the gap). That passed our check. Against 7 measured valence offsets of heterojunctions, HSE06 was 0.12 eV off on average (23% of their size). That missed our marks, but beat predicting no change between like cases. HSE06's isotropic hyperfine couplings were a median of 22% from 9 measured ones. That missed our marks, but beat predicting no change between like cases."], "members": [{"member": "25%: a vacancy of N, 1.0 Å into the Al₀.₂₅Ga₀.₇₅N from interface 1, the Ga face, (0001), of GaN under Al₀.₂₅Ga₀.₇₅N (at N161, which was bonded to four Ga), from the valence edge of GaN", "HSE06": 0.47, "HISS": 0.91, "TASK": 0.0, "r²SCAN": -0.08}, {"member": "50%: a vacancy of N, 1.0 Å into the Al₀.₅Ga₀.₅N from interface 1, the Ga face, (0001), of GaN under Al₀.₅Ga₀.₅N (at N161, which was bonded to three Ga and one Al), from the valence edge of GaN", "HSE06": 0.47, "HISS": 0.91, "TASK": -0.05, "r²SCAN": -0.09}], "agreement": {"margin": 0.05, "HISS against HSE06": {"on_each_member's_sign": {"agree": 2, "disagree": 0}, "on_each_pair's_order": {"agree": 0, "disagree": 0, "too_close_to_tell": 1}, "mean_difference": 0.44, "mean_absolute_difference_as_percent_of_the_mean_size": 93.6, "mean_absolute_difference_in_changes_between_members_as_percent_of_their_mean_size": null}, "TASK against HSE06": {"on_each_member's_sign": {"agree": 0, "disagree": 0, "too_close_to_tell": 2}, "on_each_pair's_order": {"agree": 0, "disagree": 0, "too_close_to_tell": 1}, "mean_difference": -0.495, "mean_absolute_difference_as_percent_of_the_mean_size": 105.3, "mean_absolute_difference_in_changes_between_members_as_percent_of_their_mean_size": null}, "r²SCAN against HSE06": {"on_each_member's_sign": {"agree": 0, "disagree": 2}, "on_each_pair's_order": {"agree": 0, "disagree": 0, "too_close_to_tell": 1}, "mean_difference": -0.555, "mean_absolute_difference_as_percent_of_the_mean_size": 118.1, "mean_absolute_difference_in_changes_between_members_as_percent_of_their_mean_size": null}}}, {"quantity": "the level +2/+1, in eV over the valence edge that each member names", "methods_and_checks": ["Plane-wave PAW DFT, with waves that fade out about a cutoff of 510 eV and end at 561, the one k-point (¼, ¼, ¼) and 0.01 eV of Gaussian smearing. The meta-GGA r²SCAN and the screened hybrid HSE06 each relaxed all the atoms, at a fixed lattice. Each cell is a periodic stack of 200 to 350 atoms or so, and a charge's images are corrected for in a model of layered dielectrics. Each charge has the lowest form that a search found near that site with the charge kept at the defect. Where a level lies outside the stack's gap, one of its charges is only metastable, and may lie several eV over a form that gives its carrier to the bands. A layer's band edges are calculated apart, in the same functional on a k-mesh, and lined up by the potential at its inner atoms. They are the bulk material's, and lack a thin layer's confinement, though a monolayer's are those of the lone sheet. A crystal's have r²SCAN's shift from spin–orbit coupling, which nothing else has, and a glass's lie in the tails of its bands. Against 10 measured levels of dangling bonds at Si and SiC under SiO₂, HSE06 was 0.58 eV off on average (28% of the gap). That failed our check, as it did no better between like cases than predicting no change. On Si its +1/0 levels were on average 0.31 eV too low (28%), and its 0/−1 levels 0.13 eV too high (12%). On SiC those of a C adatom over a second-layer C, which may not be the measured centre, were 2.01 eV too high (62%). Against 46 measured levels of main-group defects in bulk crystals, placed in the middle of such stacks' channels, HSE06 gave a value for 43, and was 0.13 eV off on average (7% of the gap). That missed our marks, but beat predicting no change between like cases. Against 24 measured levels of transition metals placed likewise, HSE06 was 0.18 eV off on average (13% of the gap). That passed our check. Against 7 measured valence offsets of heterojunctions, HSE06 was 0.12 eV off on average (23% of their size). That missed our marks, but beat predicting no change between like cases. HSE06's isotropic hyperfine couplings were a median of 22% from 9 measured ones. That missed our marks, but beat predicting no change between like cases."], "members": [{"member": "25%: a vacancy of N, 1.0 Å into the Al₀.₂₅Ga₀.₇₅N from interface 1, the Ga face, (0001), of GaN under Al₀.₂₅Ga₀.₇₅N (at N161, which was bonded to four Ga), from the valence edge of GaN", "note": "In HSE06 these two charges are never the lowest together.", "HSE06": 0.42, "HISS": 0.87, "TASK": -0.09, "r²SCAN": -0.09}, {"member": "50%: a vacancy of N, 1.0 Å into the Al₀.₅Ga₀.₅N from interface 1, the Ga face, (0001), of GaN under Al₀.₅Ga₀.₅N (at N161, which was bonded to three Ga and one Al), from the valence edge of GaN", "note": "In HSE06 these two charges are never the lowest together.", "HSE06": 0.43, "HISS": 0.89, "TASK": -0.13, "r²SCAN": -0.09}], "agreement": {"margin": 0.05, "HISS against HSE06": {"on_each_member's_sign": {"agree": 2, "disagree": 0}, "on_each_pair's_order": {"agree": 0, "disagree": 0, "too_close_to_tell": 1}, "mean_difference": 0.455, "mean_absolute_difference_as_percent_of_the_mean_size": 107.1, "mean_absolute_difference_in_changes_between_members_as_percent_of_their_mean_size": null}, "TASK against HSE06": {"on_each_member's_sign": {"agree": 0, "disagree": 2}, "on_each_pair's_order": {"agree": 0, "disagree": 0, "too_close_to_tell": 1}, "mean_difference": -0.535, "mean_absolute_difference_as_percent_of_the_mean_size": 125.9, "mean_absolute_difference_in_changes_between_members_as_percent_of_their_mean_size": null}, "r²SCAN against HSE06": {"on_each_member's_sign": {"agree": 0, "disagree": 2}, "on_each_pair's_order": {"agree": 0, "disagree": 0, "too_close_to_tell": 1}, "mean_difference": -0.515, "mean_absolute_difference_as_percent_of_the_mean_size": 121.2, "mean_absolute_difference_in_changes_between_members_as_percent_of_their_mean_size": null}}}, {"quantity": "the level +1/0, in eV over the valence edge that each member names", "methods_and_checks": ["Plane-wave PAW DFT, with waves that fade out about a cutoff of 510 eV and end at 561, the one k-point (¼, ¼, ¼) and 0.01 eV of Gaussian smearing. The meta-GGA r²SCAN and the screened hybrid HSE06 each relaxed all the atoms, at a fixed lattice. Each cell is a periodic stack of 200 to 350 atoms or so, and a charge's images are corrected for in a model of layered dielectrics. Each charge has the lowest form that a search found near that site with the charge kept at the defect. Where a level lies outside the stack's gap, one of its charges is only metastable, and may lie several eV over a form that gives its carrier to the bands. A layer's band edges are calculated apart, in the same functional on a k-mesh, and lined up by the potential at its inner atoms. They are the bulk material's, and lack a thin layer's confinement, though a monolayer's are those of the lone sheet. A crystal's have r²SCAN's shift from spin–orbit coupling, which nothing else has, and a glass's lie in the tails of its bands. Against 10 measured levels of dangling bonds at Si and SiC under SiO₂, HSE06 was 0.58 eV off on average (28% of the gap). That failed our check, as it did no better between like cases than predicting no change. On Si its +1/0 levels were on average 0.31 eV too low (28%), and its 0/−1 levels 0.13 eV too high (12%). On SiC those of a C adatom over a second-layer C, which may not be the measured centre, were 2.01 eV too high (62%). Against 46 measured levels of main-group defects in bulk crystals, placed in the middle of such stacks' channels, HSE06 gave a value for 43, and was 0.13 eV off on average (7% of the gap). That missed our marks, but beat predicting no change between like cases. Against 24 measured levels of transition metals placed likewise, HSE06 was 0.18 eV off on average (13% of the gap). That passed our check. Against 7 measured valence offsets of heterojunctions, HSE06 was 0.12 eV off on average (23% of their size). That missed our marks, but beat predicting no change between like cases. HSE06's isotropic hyperfine couplings were a median of 22% from 9 measured ones. That missed our marks, but beat predicting no change between like cases."], "members": [{"member": "25%: a vacancy of N, 1.0 Å into the Al₀.₂₅Ga₀.₇₅N from interface 1, the Ga face, (0001), of GaN under Al₀.₂₅Ga₀.₇₅N (at N161, which was bonded to four Ga), from the valence edge of GaN", "HSE06": 3.14, "HISS": 3.65, "TASK": 2.73, "r²SCAN": 2.47}, {"member": "50%: a vacancy of N, 1.0 Å into the Al₀.₅Ga₀.₅N from interface 1, the Ga face, (0001), of GaN under Al₀.₅Ga₀.₅N (at N161, which was bonded to three Ga and one Al), from the valence edge of GaN", "HSE06": 3.15, "HISS": 3.68, "TASK": 2.78, "r²SCAN": 2.5}], "agreement": {"margin": 0.05, "HISS against HSE06": {"on_each_member's_sign": {"agree": 2, "disagree": 0}, "on_each_pair's_order": {"agree": 0, "disagree": 0, "too_close_to_tell": 1}, "mean_difference": 0.52, "mean_absolute_difference_as_percent_of_the_mean_size": 16.5, "mean_absolute_difference_in_changes_between_members_as_percent_of_their_mean_size": null}, "TASK against HSE06": {"on_each_member's_sign": {"agree": 2, "disagree": 0}, "on_each_pair's_order": {"agree": 0, "disagree": 0, "too_close_to_tell": 1}, "mean_difference": -0.39, "mean_absolute_difference_as_percent_of_the_mean_size": 12.4, "mean_absolute_difference_in_changes_between_members_as_percent_of_their_mean_size": null}, "r²SCAN against HSE06": {"on_each_member's_sign": {"agree": 2, "disagree": 0}, "on_each_pair's_order": {"agree": 0, "disagree": 0, "too_close_to_tell": 1}, "mean_difference": -0.66, "mean_absolute_difference_as_percent_of_the_mean_size": 21.0, "mean_absolute_difference_in_changes_between_members_as_percent_of_their_mean_size": null}}}, {"quantity": "the level 0/−1, in eV over the valence edge that each member names", "methods_and_checks": ["Plane-wave PAW DFT, with waves that fade out about a cutoff of 510 eV and end at 561, the one k-point (¼, ¼, ¼) and 0.01 eV of Gaussian smearing. The meta-GGA r²SCAN and the screened hybrid HSE06 each relaxed all the atoms, at a fixed lattice. Each cell is a periodic stack of 200 to 350 atoms or so, and a charge's images are corrected for in a model of layered dielectrics. Each charge has the lowest form that a search found near that site with the charge kept at the defect. Where a level lies outside the stack's gap, one of its charges is only metastable, and may lie several eV over a form that gives its carrier to the bands. A layer's band edges are calculated apart, in the same functional on a k-mesh, and lined up by the potential at its inner atoms. They are the bulk material's, and lack a thin layer's confinement, though a monolayer's are those of the lone sheet. A crystal's have r²SCAN's shift from spin–orbit coupling, which nothing else has, and a glass's lie in the tails of its bands. Against 10 measured levels of dangling bonds at Si and SiC under SiO₂, HSE06 was 0.58 eV off on average (28% of the gap). That failed our check, as it did no better between like cases than predicting no change. On Si its +1/0 levels were on average 0.31 eV too low (28%), and its 0/−1 levels 0.13 eV too high (12%). On SiC those of a C adatom over a second-layer C, which may not be the measured centre, were 2.01 eV too high (62%). Against 46 measured levels of main-group defects in bulk crystals, placed in the middle of such stacks' channels, HSE06 gave a value for 43, and was 0.13 eV off on average (7% of the gap). That missed our marks, but beat predicting no change between like cases. Against 24 measured levels of transition metals placed likewise, HSE06 was 0.18 eV off on average (13% of the gap). That passed our check. Against 7 measured valence offsets of heterojunctions, HSE06 was 0.12 eV off on average (23% of their size). That missed our marks, but beat predicting no change between like cases. HSE06's isotropic hyperfine couplings were a median of 22% from 9 measured ones. That missed our marks, but beat predicting no change between like cases."], "members": [{"member": "25%: a vacancy of N, 1.0 Å into the Al₀.₂₅Ga₀.₇₅N from interface 1, the Ga face, (0001), of GaN under Al₀.₂₅Ga₀.₇₅N (at N161, which was bonded to four Ga), from the valence edge of GaN", "HSE06": 3.2, "HISS": 3.7, "TASK": 2.77, "r²SCAN": 2.63}, {"member": "50%: a vacancy of N, 1.0 Å into the Al₀.₅Ga₀.₅N from interface 1, the Ga face, (0001), of GaN under Al₀.₅Ga₀.₅N (at N161, which was bonded to three Ga and one Al), from the valence edge of GaN", "HSE06": 3.31, "HISS": 3.84, "TASK": 2.92, "r²SCAN": 2.75}], "agreement": {"margin": 0.05, "HISS against HSE06": {"on_each_member's_sign": {"agree": 2, "disagree": 0}, "on_each_pair's_order": {"agree": 1, "disagree": 0}, "mean_difference": 0.515, "mean_absolute_difference_as_percent_of_the_mean_size": 15.8, "mean_absolute_difference_in_changes_between_members_as_percent_of_their_mean_size": 27.3}, "TASK against HSE06": {"on_each_member's_sign": {"agree": 2, "disagree": 0}, "on_each_pair's_order": {"agree": 1, "disagree": 0}, "mean_difference": -0.41, "mean_absolute_difference_as_percent_of_the_mean_size": 12.6, "mean_absolute_difference_in_changes_between_members_as_percent_of_their_mean_size": 36.4}, "r²SCAN against HSE06": {"on_each_member's_sign": {"agree": 2, "disagree": 0}, "on_each_pair's_order": {"agree": 1, "disagree": 0}, "mean_difference": -0.565, "mean_absolute_difference_as_percent_of_the_mean_size": 17.4, "mean_absolute_difference_in_changes_between_members_as_percent_of_their_mean_size": 9.1}}}, {"quantity": "the formation energy of charge +3, in eV, with atoms exchanged with their elements and the Fermi level at the valence edge that each member names", "methods_and_checks": ["Plane-wave PAW DFT, with waves that fade out about a cutoff of 510 eV and end at 561, the one k-point (¼, ¼, ¼) and 0.01 eV of Gaussian smearing. The meta-GGA r²SCAN and the screened hybrid HSE06 each relaxed all the atoms, at a fixed lattice. Each cell is a periodic stack of 200 to 350 atoms or so, and a charge's images are corrected for in a model of layered dielectrics. Each charge has the lowest form that a search found near that site with the charge kept at the defect. Where a level lies outside the stack's gap, one of its charges is only metastable, and may lie several eV over a form that gives its carrier to the bands. A layer's band edges are calculated apart, in the same functional on a k-mesh, and lined up by the potential at its inner atoms. They are the bulk material's, and lack a thin layer's confinement, though a monolayer's are those of the lone sheet. A crystal's have r²SCAN's shift from spin–orbit coupling, which nothing else has, and a glass's lie in the tails of its bands. Against 10 measured levels of dangling bonds at Si and SiC under SiO₂, HSE06 was 0.58 eV off on average (28% of the gap). That failed our check, as it did no better between like cases than predicting no change. On Si its +1/0 levels were on average 0.31 eV too low (28%), and its 0/−1 levels 0.13 eV too high (12%). On SiC those of a C adatom over a second-layer C, which may not be the measured centre, were 2.01 eV too high (62%). Against 46 measured levels of main-group defects in bulk crystals, placed in the middle of such stacks' channels, HSE06 gave a value for 43, and was 0.13 eV off on average (7% of the gap). That missed our marks, but beat predicting no change between like cases. Against 24 measured levels of transition metals placed likewise, HSE06 was 0.18 eV off on average (13% of the gap). That passed our check. Against 7 measured valence offsets of heterojunctions, HSE06 was 0.12 eV off on average (23% of their size). That missed our marks, but beat predicting no change between like cases. HSE06's isotropic hyperfine couplings were a median of 22% from 9 measured ones. That missed our marks, but beat predicting no change between like cases."], "members": [{"member": "25%: a vacancy of N, 1.0 Å into the Al₀.₂₅Ga₀.₇₅N from interface 1, the Ga face, (0001), of GaN under Al₀.₂₅Ga₀.₇₅N (at N161, which was bonded to four Ga), from the valence edge of GaN", "HSE06": 0.08, "HISS": -0.78, "r²SCAN": 1.93}, {"member": "50%: a vacancy of N, 1.0 Å into the Al₀.₅Ga₀.₅N from interface 1, the Ga face, (0001), of GaN under Al₀.₅Ga₀.₅N (at N161, which was bonded to three Ga and one Al), from the valence edge of GaN", "HSE06": 0.47, "HISS": -0.43, "r²SCAN": 2.36}], "agreement": {"margin": 0.05, "all methods": {"on_each_member's_sign": {"agree": 0, "disagree": 2}, "on_each_pair's_order": {"agree": 1, "disagree": 0}}, "HISS against HSE06": {"on_each_member's_sign": {"agree": 0, "disagree": 2}, "on_each_pair's_order": {"agree": 1, "disagree": 0}, "mean_difference": -0.88, "mean_absolute_difference_as_percent_of_the_mean_size": 320.0, "mean_absolute_difference_in_changes_between_members_as_percent_of_their_mean_size": 10.3}, "r²SCAN against HSE06": {"on_each_member's_sign": {"agree": 2, "disagree": 0}, "on_each_pair's_order": {"agree": 1, "disagree": 0}, "mean_difference": 1.87, "mean_absolute_difference_as_percent_of_the_mean_size": 680.0, "mean_absolute_difference_in_changes_between_members_as_percent_of_their_mean_size": 10.3}}}, {"quantity": "the formation energy of charge +2, in eV, with atoms exchanged with their elements and the Fermi level at the valence edge that each member names", "methods_and_checks": ["Plane-wave PAW DFT, with waves that fade out about a cutoff of 510 eV and end at 561, the one k-point (¼, ¼, ¼) and 0.01 eV of Gaussian smearing. The meta-GGA r²SCAN and the screened hybrid HSE06 each relaxed all the atoms, at a fixed lattice. Each cell is a periodic stack of 200 to 350 atoms or so, and a charge's images are corrected for in a model of layered dielectrics. Each charge has the lowest form that a search found near that site with the charge kept at the defect. Where a level lies outside the stack's gap, one of its charges is only metastable, and may lie several eV over a form that gives its carrier to the bands. A layer's band edges are calculated apart, in the same functional on a k-mesh, and lined up by the potential at its inner atoms. They are the bulk material's, and lack a thin layer's confinement, though a monolayer's are those of the lone sheet. A crystal's have r²SCAN's shift from spin–orbit coupling, which nothing else has, and a glass's lie in the tails of its bands. Against 10 measured levels of dangling bonds at Si and SiC under SiO₂, HSE06 was 0.58 eV off on average (28% of the gap). That failed our check, as it did no better between like cases than predicting no change. On Si its +1/0 levels were on average 0.31 eV too low (28%), and its 0/−1 levels 0.13 eV too high (12%). On SiC those of a C adatom over a second-layer C, which may not be the measured centre, were 2.01 eV too high (62%). Against 46 measured levels of main-group defects in bulk crystals, placed in the middle of such stacks' channels, HSE06 gave a value for 43, and was 0.13 eV off on average (7% of the gap). That missed our marks, but beat predicting no change between like cases. Against 24 measured levels of transition metals placed likewise, HSE06 was 0.18 eV off on average (13% of the gap). That passed our check. Against 7 measured valence offsets of heterojunctions, HSE06 was 0.12 eV off on average (23% of their size). That missed our marks, but beat predicting no change between like cases. HSE06's isotropic hyperfine couplings were a median of 22% from 9 measured ones. That missed our marks, but beat predicting no change between like cases."], "members": [{"member": "25%: a vacancy of N, 1.0 Å into the Al₀.₂₅Ga₀.₇₅N from interface 1, the Ga face, (0001), of GaN under Al₀.₂₅Ga₀.₇₅N (at N161, which was bonded to four Ga), from the valence edge of GaN", "HSE06": 0.6, "HISS": 0.16, "r²SCAN": 1.87}, {"member": "50%: a vacancy of N, 1.0 Å into the Al₀.₅Ga₀.₅N from interface 1, the Ga face, (0001), of GaN under Al₀.₅Ga₀.₅N (at N161, which was bonded to three Ga and one Al), from the valence edge of GaN", "HSE06": 0.97, "HISS": 0.5, "r²SCAN": 2.27}], "agreement": {"margin": 0.05, "all methods": {"on_each_member's_sign": {"agree": 2, "disagree": 0}, "on_each_pair's_order": {"agree": 1, "disagree": 0}}, "HISS against HSE06": {"on_each_member's_sign": {"agree": 2, "disagree": 0}, "on_each_pair's_order": {"agree": 1, "disagree": 0}, "mean_difference": -0.455, "mean_absolute_difference_as_percent_of_the_mean_size": 58.0, "mean_absolute_difference_in_changes_between_members_as_percent_of_their_mean_size": 8.1}, "r²SCAN against HSE06": {"on_each_member's_sign": {"agree": 2, "disagree": 0}, "on_each_pair's_order": {"agree": 1, "disagree": 0}, "mean_difference": 1.29, "mean_absolute_difference_as_percent_of_the_mean_size": 163.7, "mean_absolute_difference_in_changes_between_members_as_percent_of_their_mean_size": 8.1}}}, {"quantity": "the formation energy of charge +1, in eV, with atoms exchanged with their elements and the Fermi level at the valence edge that each member names", "methods_and_checks": ["Plane-wave PAW DFT, with waves that fade out about a cutoff of 510 eV and end at 561, the one k-point (¼, ¼, ¼) and 0.01 eV of Gaussian smearing. The meta-GGA r²SCAN and the screened hybrid HSE06 each relaxed all the atoms, at a fixed lattice. Each cell is a periodic stack of 200 to 350 atoms or so, and a charge's images are corrected for in a model of layered dielectrics. Each charge has the lowest form that a search found near that site with the charge kept at the defect. Where a level lies outside the stack's gap, one of its charges is only metastable, and may lie several eV over a form that gives its carrier to the bands. A layer's band edges are calculated apart, in the same functional on a k-mesh, and lined up by the potential at its inner atoms. They are the bulk material's, and lack a thin layer's confinement, though a monolayer's are those of the lone sheet. A crystal's have r²SCAN's shift from spin–orbit coupling, which nothing else has, and a glass's lie in the tails of its bands. Against 10 measured levels of dangling bonds at Si and SiC under SiO₂, HSE06 was 0.58 eV off on average (28% of the gap). That failed our check, as it did no better between like cases than predicting no change. On Si its +1/0 levels were on average 0.31 eV too low (28%), and its 0/−1 levels 0.13 eV too high (12%). On SiC those of a C adatom over a second-layer C, which may not be the measured centre, were 2.01 eV too high (62%). Against 46 measured levels of main-group defects in bulk crystals, placed in the middle of such stacks' channels, HSE06 gave a value for 43, and was 0.13 eV off on average (7% of the gap). That missed our marks, but beat predicting no change between like cases. Against 24 measured levels of transition metals placed likewise, HSE06 was 0.18 eV off on average (13% of the gap). That passed our check. Against 7 measured valence offsets of heterojunctions, HSE06 was 0.12 eV off on average (23% of their size). That missed our marks, but beat predicting no change between like cases. HSE06's isotropic hyperfine couplings were a median of 22% from 9 measured ones. That missed our marks, but beat predicting no change between like cases."], "members": [{"member": "25%: a vacancy of N, 1.0 Å into the Al₀.₂₅Ga₀.₇₅N from interface 1, the Ga face, (0001), of GaN under Al₀.₂₅Ga₀.₇₅N (at N161, which was bonded to four Ga), from the valence edge of GaN", "HSE06": 1.02, "HISS": 1.04, "r²SCAN": 1.78}, {"member": "50%: a vacancy of N, 1.0 Å into the Al₀.₅Ga₀.₅N from interface 1, the Ga face, (0001), of GaN under Al₀.₅Ga₀.₅N (at N161, which was bonded to three Ga and one Al), from the valence edge of GaN", "HSE06": 1.4, "HISS": 1.39, "r²SCAN": 2.18}], "agreement": {"margin": 0.05, "all methods": {"on_each_member's_sign": {"agree": 2, "disagree": 0}, "on_each_pair's_order": {"agree": 1, "disagree": 0}}, "HISS against HSE06": {"on_each_member's_sign": {"agree": 2, "disagree": 0}, "on_each_pair's_order": {"agree": 1, "disagree": 0}, "mean_difference": 0.005, "mean_absolute_difference_as_percent_of_the_mean_size": 1.2, "mean_absolute_difference_in_changes_between_members_as_percent_of_their_mean_size": 7.9}, "r²SCAN against HSE06": {"on_each_member's_sign": {"agree": 2, "disagree": 0}, "on_each_pair's_order": {"agree": 1, "disagree": 0}, "mean_difference": 0.77, "mean_absolute_difference_as_percent_of_the_mean_size": 63.6, "mean_absolute_difference_in_changes_between_members_as_percent_of_their_mean_size": 5.3}}}, {"quantity": "the formation energy of charge 0, in eV, with atoms exchanged with their elements", "methods_and_checks": ["Plane-wave PAW DFT, with waves that fade out about a cutoff of 510 eV and end at 561, the one k-point (¼, ¼, ¼) and 0.01 eV of Gaussian smearing. The meta-GGA r²SCAN and the screened hybrid HSE06 each relaxed all the atoms, at a fixed lattice. Each cell is a periodic stack of 200 to 350 atoms or so, and a charge's images are corrected for in a model of layered dielectrics. Each charge has the lowest form that a search found near that site with the charge kept at the defect. Where a level lies outside the stack's gap, one of its charges is only metastable, and may lie several eV over a form that gives its carrier to the bands. A layer's band edges are calculated apart, in the same functional on a k-mesh, and lined up by the potential at its inner atoms. They are the bulk material's, and lack a thin layer's confinement, though a monolayer's are those of the lone sheet. A crystal's have r²SCAN's shift from spin–orbit coupling, which nothing else has, and a glass's lie in the tails of its bands. Against 10 measured levels of dangling bonds at Si and SiC under SiO₂, HSE06 was 0.58 eV off on average (28% of the gap). That failed our check, as it did no better between like cases than predicting no change. On Si its +1/0 levels were on average 0.31 eV too low (28%), and its 0/−1 levels 0.13 eV too high (12%). On SiC those of a C adatom over a second-layer C, which may not be the measured centre, were 2.01 eV too high (62%). Against 46 measured levels of main-group defects in bulk crystals, placed in the middle of such stacks' channels, HSE06 gave a value for 43, and was 0.13 eV off on average (7% of the gap). That missed our marks, but beat predicting no change between like cases. Against 24 measured levels of transition metals placed likewise, HSE06 was 0.18 eV off on average (13% of the gap). That passed our check. Against 7 measured valence offsets of heterojunctions, HSE06 was 0.12 eV off on average (23% of their size). That missed our marks, but beat predicting no change between like cases. HSE06's isotropic hyperfine couplings were a median of 22% from 9 measured ones. That missed our marks, but beat predicting no change between like cases."], "members": [{"member": "25%: a vacancy of N, 1.0 Å into the Al₀.₂₅Ga₀.₇₅N from interface 1, the Ga face, (0001), of GaN under Al₀.₂₅Ga₀.₇₅N (at N161, which was bonded to four Ga), from the valence edge of GaN", "HSE06": 4.16, "HISS": 4.69, "r²SCAN": 4.25}, {"member": "50%: a vacancy of N, 1.0 Å into the Al₀.₅Ga₀.₅N from interface 1, the Ga face, (0001), of GaN under Al₀.₅Ga₀.₅N (at N161, which was bonded to three Ga and one Al), from the valence edge of GaN", "HSE06": 4.56, "HISS": 5.07, "r²SCAN": 4.68}], "agreement": {"margin": 0.05, "all methods": {"on_each_member's_sign": {"agree": 2, "disagree": 0}, "on_each_pair's_order": {"agree": 1, "disagree": 0}}, "HISS against HSE06": {"on_each_member's_sign": {"agree": 2, "disagree": 0}, "on_each_pair's_order": {"agree": 1, "disagree": 0}, "mean_difference": 0.52, "mean_absolute_difference_as_percent_of_the_mean_size": 11.9, "mean_absolute_difference_in_changes_between_members_as_percent_of_their_mean_size": 5.0}, "r²SCAN against HSE06": {"on_each_member's_sign": {"agree": 2, "disagree": 0}, "on_each_pair's_order": {"agree": 1, "disagree": 0}, "mean_difference": 0.105, "mean_absolute_difference_as_percent_of_the_mean_size": 2.4, "mean_absolute_difference_in_changes_between_members_as_percent_of_their_mean_size": 7.5}}}, {"quantity": "the formation energy of charge −1, in eV, with atoms exchanged with their elements and the Fermi level at the valence edge that each member names", "methods_and_checks": ["Plane-wave PAW DFT, with waves that fade out about a cutoff of 510 eV and end at 561, the one k-point (¼, ¼, ¼) and 0.01 eV of Gaussian smearing. The meta-GGA r²SCAN and the screened hybrid HSE06 each relaxed all the atoms, at a fixed lattice. Each cell is a periodic stack of 200 to 350 atoms or so, and a charge's images are corrected for in a model of layered dielectrics. Each charge has the lowest form that a search found near that site with the charge kept at the defect. Where a level lies outside the stack's gap, one of its charges is only metastable, and may lie several eV over a form that gives its carrier to the bands. A layer's band edges are calculated apart, in the same functional on a k-mesh, and lined up by the potential at its inner atoms. They are the bulk material's, and lack a thin layer's confinement, though a monolayer's are those of the lone sheet. A crystal's have r²SCAN's shift from spin–orbit coupling, which nothing else has, and a glass's lie in the tails of its bands. Against 10 measured levels of dangling bonds at Si and SiC under SiO₂, HSE06 was 0.58 eV off on average (28% of the gap). That failed our check, as it did no better between like cases than predicting no change. On Si its +1/0 levels were on average 0.31 eV too low (28%), and its 0/−1 levels 0.13 eV too high (12%). On SiC those of a C adatom over a second-layer C, which may not be the measured centre, were 2.01 eV too high (62%). Against 46 measured levels of main-group defects in bulk crystals, placed in the middle of such stacks' channels, HSE06 gave a value for 43, and was 0.13 eV off on average (7% of the gap). That missed our marks, but beat predicting no change between like cases. Against 24 measured levels of transition metals placed likewise, HSE06 was 0.18 eV off on average (13% of the gap). That passed our check. Against 7 measured valence offsets of heterojunctions, HSE06 was 0.12 eV off on average (23% of their size). That missed our marks, but beat predicting no change between like cases. HSE06's isotropic hyperfine couplings were a median of 22% from 9 measured ones. That missed our marks, but beat predicting no change between like cases."], "members": [{"member": "25%: a vacancy of N, 1.0 Å into the Al₀.₂₅Ga₀.₇₅N from interface 1, the Ga face, (0001), of GaN under Al₀.₂₅Ga₀.₇₅N (at N161, which was bonded to four Ga), from the valence edge of GaN", "HSE06": 7.36, "HISS": 8.39, "r²SCAN": 6.88}, {"member": "50%: a vacancy of N, 1.0 Å into the Al₀.₅Ga₀.₅N from interface 1, the Ga face, (0001), of GaN under Al₀.₅Ga₀.₅N (at N161, which was bonded to three Ga and one Al), from the valence edge of GaN", "HSE06": 7.86, "HISS": 8.91, "r²SCAN": 7.43}], "agreement": {"margin": 0.05, "all methods": {"on_each_member's_sign": {"agree": 2, "disagree": 0}, "on_each_pair's_order": {"agree": 1, "disagree": 0}}, "HISS against HSE06": {"on_each_member's_sign": {"agree": 2, "disagree": 0}, "on_each_pair's_order": {"agree": 1, "disagree": 0}, "mean_difference": 1.04, "mean_absolute_difference_as_percent_of_the_mean_size": 13.7, "mean_absolute_difference_in_changes_between_members_as_percent_of_their_mean_size": 4.0}, "r²SCAN against HSE06": {"on_each_member's_sign": {"agree": 2, "disagree": 0}, "on_each_pair's_order": {"agree": 1, "disagree": 0}, "mean_difference": -0.455, "mean_absolute_difference_as_percent_of_the_mean_size": 6.0, "mean_absolute_difference_in_changes_between_members_as_percent_of_their_mean_size": 10.0}}}]}